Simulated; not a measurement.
{"formula": "ScV2O6", "space_group": "Cm", "property": "surface energy and band edges", "of": {"face": "(0 1 0)", "termination": "ScV2O6, with ScV2O6 at 1.81 Å beneath it as cut"}, "method": {"name": "r²SCAN+U (U = 1 eV on V) on a slab, with HSE06 for the band edges that are marked so", "program": "dft", "known_error": "Magnets with a gap are untested, and on ten faces of other crystals ionisation energies were on average 0.8 eV too low in r²SCAN and 0.4 eV off in HSE06, and up to 1.7 and 1.1 too low. No slab in those tests had a U."}, "notes": ["The slab was started in the crystal's magnetic order, and no other was tried at the face.", "The moments are sizes, for each element's outermost atoms, however deep those lie. Each is within a sphere whose radius is about 0.4 of its atom's shortest bond, so a change in that bond at the face changes the value by that alone.", "The cut breaks 7.2 Sc–O (2.03 to 2.47 Å) and 7.2 V–O (1.86 to 1.91 Å) bonds per nm², for the two new faces together.", "The slab is bare and stoichiometric. A learned potential (PET-OMat) chose its cut and starting positions, from which r²SCAN+U relaxed it, with its middle held. A reconstruction may have been missed.", "The remaining notes are on the crystal's structure and ground state.", "r²SCAN+U can choose the wrong magnetic order, or give one to a crystal that really has none.", "A U can give moments to a compound with one d electron that really has none, as it does the metal SrVO₃, and VO₂, whose ions really pair."], "caution": "Some of these results are doubtful; see the notes after them.", "structure": {"cell": {"a": 9.473, "b": 3.617, "c": 6.552, "beta": 115.88}, "sites": [["Sc", "2a", 0, 0, 0], ["V", "2a", 0.1463, 0, 0.6026], ["V", "2a", 0.7835, 0, 0.3406], ["O", "2a", 0.2289, 0, 0.3635], ["O", "2a", 0.304, 0, 0.8501], ["O", "2a", 0.6087, 0, 0.0609], ["O", "2a", 0.6545, 0, 0.5391], ["O", "2a", 0.9271, 0, 0.2522], ["O", "2a", 0.9847, 0, 0.6646]], "relaxed_in": "r²SCAN+U (U = 1 eV on V)", "starting_structure": "a calculated one from the Alexandria database", "slab": {"atoms": 162, "thickness_A": 16.3, "surface_cell": {"a": 6.55, "b": 17.13, "gamma": 84.2}}}, "values": {"surface_energy_J_per_m2": 0.86, "ionisation_energy_eV": 6.14, "electron_affinity_eV": 5.14, "ionisation_energy_hse06_eV": 7.16, "electron_affinity_hse06_eV": 4.78, "gap_at_face_eV": 0.99, "tensile_surface_stress_averaged_over_directions_N_per_m": 1.1, "outer_atoms_move_out_from_slab_middle_A": {"V": -0.02, "O": {"least": -0.08, "greatest": 1.09}, "Sc": -0.42}, "moment_within_spheres_of_topmost_atoms_μB": {"V": {"least": 0.01, "greatest": 0.7}}, "their_moment_within_spheres_in_the_crystal_μB": {"V": {"least": 0.03, "greatest": 0.7}}}, "ground_state": {"method": "r²SCAN+U", "program": "dft", "energy_above_hull_meV_per_atom": 54, "magnetic_order": "antiferromagnetic"}, "notes_on_the_results": {"notes": ["Those differ slightly, which adds to the error of any difference between the runs, and can by itself fail a check.", "Relaxing moves O atoms by up to 1.6 Å, so the values are of a face that has rearranged, and may no longer end as it was cut.", "In HSE06 the crystal and the slab may have their open shells in different states, so its band edges are less sure.", "The surface stress isn't converged with thickness: a thinner slab gives 1.9 N/m.", "In the slab's middle, the orbitals that have a U started from the crystal's own filling. Near its faces they went on from a thinner slab's, which had started from that too. The free atoms were slightly shaken. Some or all of the outer V ions ended in another filling than the crystal's. The outer ions' other fillings weren't searched, and one may lie lower."]}, "run_times": {"this_property": ["The learned potential PET-OMat, first guess at the structure, which DFT may not use (18 atoms): 11 s on 4 vCPUs (AMD EPYC).", "The learned potential PET-OMat, screening and relaxations of candidate slabs, 6 runs: from 11 s (at most 96 atoms) to 6.6 min (at most 96 atoms, 12 faces) on 16 vCPUs, summing to 19 min.", "r²SCAN+U single point (90 atoms, 12 k-points, spin-polarised, cell with vacuum): 31 min on 16 vCPUs (Intel Xeon).", "r²SCAN+U single point, 12 runs (spin-polarised): from 6 s (18 atoms, 72 k-points) to 11 min (90 atoms, 72 k-points, cell with vacuum) on 16 vCPUs, summing to 27 min.", "r²SCAN+U single point, out of memory (90 atoms, 77 k-points, spin-polarised, cell with vacuum): 54 s on 32 vCPUs (Intel Xeon).", "r²SCAN+U relaxation in a fixed cell, 3 runs (spin-polarised): from 73 s (18 atoms, 112 k-points, 7 steps) to 8.7 min (162 atoms, 3 k-points, cell with vacuum, 8 steps) on 16 vCPUs (Intel Xeon), summing to 15 min.", "r²SCAN+U single point with band energies, 2 runs (spin-polarised): 15 s (18 atoms, 48 k-points, bands at 1 k-point) and 16 min (162 atoms, 10 k-points, bands at 17 k-points, cell with vacuum) on 16 vCPUs (Intel Xeon).", "HSE06 single point with band energies (18 atoms, 48 k-points, bands at 4 k-points, spin-polarised): 50 s on 16 vCPUs (AMD EPYC).", "HSE06 single point (108 atoms, 3 k-points, spin-polarised, cell with vacuum): 2.9 h on 32 vCPUs (Intel Xeon).", "Together these used 121 vCPU-hours.", "These runs were for 4 cuts of its faces together."]}}